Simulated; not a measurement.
{"formula": "C4H11GaN2S2", "space_group": "P2_1/c", "property": "band gap", "method": {"name": "HSE06, without phonons or spin–orbit coupling, but for the values that name the coupling", "program": "dft", "known_error": "In our tests on crystals other than halides to which it gave 4 to 6 eV, HSE06 missed 14 measured band gaps by 0.4 eV on average, nearly always too narrow, and 28 edges of absorption by as much, either way."}, "notes": ["HSE06's band edges were sought on its k-mesh, at points where the ground state's bands lie at or near their edges, and where its own levels pointed to a narrower gap. So a place that symmetry doesn't fix is usually taken from those bands, and is only rough.", "Coordinates of k are in the reciprocal axes of the conventional cell."], "structure": {"cell": {"a": 6.015, "b": 15.563, "c": 8.581, "beta": 104.85}, "sites": [["N", "4e", 0.2039, 0.1469, 0.394], ["N", "4e", 0.2161, 0.2051, 0.712], ["H", "4e", 0.0695, 0.6021, 0.0122], ["H", "4e", 0.0761, 0.2082, 0.0262], ["H", "4e", 0.1276, 0.7406, 0.8883], ["H", "4e", 0.1463, 0.6813, 0.1628], ["H", "4e", 0.1737, 0.0994, 0.3084], ["H", "4e", 0.1591, 0.1538, 0.7686], ["H", "4e", 0.2449, 0.2415, 0.2937], ["H", "4e", 0.3256, 0.0538, 0.5782], ["H", "4e", 0.4477, 0.6571, 0.7261], ["H", "4e", 0.4625, 0.6013, 0.0042], ["H", "4e", 0.495, 0.2403, 0.6249], ["Ga", "4e", 0.2511, 0.5029, 0.4977], ["C", "4e", -0.0105, 0.1615, 0.4418], ["C", "4e", 0.027, 0.2305, 0.57], ["C", "4e", 0.3805, 0.1145, 0.5331], ["C", "4e", 0.4307, 0.1811, 0.6658], ["S", "4e", 0.0693, 0.543, 0.6915], ["S", "4e", 0.4766, 0.6009, 0.4154]], "relaxed_in": "r²SCAN+rVV10", "starting_structure": "a measured one from the Crystallography Open Database"}, "values": {"band_gap_eV": 4.88, "gap_type": "indirect", "valence_top_at": "near k = (0, 0.06, 0.34)", "conduction_bottom_at": "near k = (0.33, 0, 0.04)", "least_direct_gap_eV": 5.01, "least_direct_gap_at": "near k = (0.17, 0, −0.33)", "band_gap_with_spin_orbit_eV": 4.88}, "ground_state": {"method": "r²SCAN+rVV10", "program": "dft", "energy_above_hull_meV_per_atom": 96, "band_gap_eV": 4.06, "magnetic_order": "none"}, "notes_on_the_results": {"notes": ["Spin–orbit coupling doesn't change the gap in r²SCAN on this structure, and so is taken not to change HSE06's."]}, "run_times": {"this_property": ["HSE06 single point with band energies (80 atoms, 6 k-points, bands at 10 k-points): 36 s on 16 vCPUs (AMD EPYC).", "r²SCAN single point, 2 runs (80 atoms): 9 s (12 k-points) and 23 s (48 k-points) on 16 vCPUs (AMD EPYC).", "r²SCAN single point with band energies, 3 runs (80 atoms, 12 k-points): from 19 s (bands at 25 k-points) to 30 s (bands at 56 k-points) on 16 vCPUs (AMD EPYC), summing to 79 s.", "r²SCAN+SOC single point with band energies (80 atoms, 12 k-points, with a search for the band edges over many further k-points): 28 s on 16 vCPUs (AMD EPYC).", "Together these used 47 vCPU-minutes.", "Of these, the runs added for a study of the band edges with spin–orbit coupling (methods run: r²SCAN, r²SCAN+SOC) used 37 vCPU-minutes.", "A calculation may also rest on runs that weren't added for it."]}}